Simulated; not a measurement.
{"formula": "Ba7CuFe6F34", "space_group": "C2/m", "property": "orbital make-up of the electronic states", "method": {"name": "r²SCAN+U (U = 3 eV on Cu and 2.5 eV on Fe), with Löwdin's projections of the states", "program": "our DFT code", "known_error": "In our tests on eleven compounds of Cr to Ni, VASP's U, which acts on other orbitals than our DFT code's, gave the d states 1 to 9 points more of the valence edge, in one made the lowest empty state another band's, and moved the d states' centre up by up to 0.4 eV and the anion's p down by up to 0.6 in the five where those were compared, while another choice of orbitals often changes a share by 10 to 60% of itself."}, "notes": ["Our DFT code projects the states on free atoms' orbitals, made orthogonal by Löwdin's method, and our own script averages over energy, so counts and shares are approximate.", "A shell's centre is the mean energy of the middle 80% of its filled states, over all its element's atoms, and its marks are the means around their 10% and 90% points. Its count includes its share of the bonds, so a formally empty shell has one too.", "What a shell has below the lowest energy that is counted, as in the 2s bands of N, O and F, is left out, so its count can be short.", "Energies are from the valence-band top, and states are counted down to −12 eV, or −17 for Ba 5p. A shell may have gaps between its marks, so its centre is a mean and needn't be a level. Weight in a distant band can pull a mark far out, and the centre too.", "The U lowers the filled states of the shell that it acts on and raises the empty ones, so these figures depend on its size.", "The shares of the highest filled and the lowest empty state are means over any states that are degenerate with them. Those within 0.3 eV can differ, since a flatter band nearby can outweigh that state.", "The rest of the states lies in shells that aren't named, such as most elements' outer s, or in no orbital, as between the atoms. Most metals' empty p shells aren't projected on, so their neighbours' counts and shares take in part of that weight.", "The empty d shell of Ba is projected on for the shares, and not for the counts.", "The d shell of Ba is wide enough to take in part of the neighbours' states, so its weight in the filled states can be too high.", "These states are calculated without spin–orbit coupling, which would split Ba 5p.", "The remaining notes are on the crystal's structure and ground state.", "In our tests on five chlorides and bromides, the gap in r²SCAN with a U was up to 1.5 eV too narrow. We have tested no fluoride, whose gap may be several eV too narrow.", "r²SCAN+U can choose the wrong magnetic order, or give one to a crystal that really has none.", "Where Cu is beyond divalent, the gap and the moments can be false: r²SCAN with a U gave both to LaCuO₃, whose films are paramagnetic metals (Wang et al., arXiv:2504.07369, 2025)."], "caution": "The crystal's structure or ground state is in some doubt; see the notes after the results.", "values": {"filled_shells": {"Ba 5p": {"electrons_per_atom": 6.0, "centre_eV": -9.45, "lower_mark_eV": -9.6, "upper_mark_eV": -8.2}, "Cu 3d": {"electrons_per_atom": 9.1, "centre_eV": -2.55, "lower_mark_eV": -4.7, "upper_mark_eV": -0.8}, "Fe 3d": {"electrons_per_atom": 5.5, "centre_eV": -5.44, "lower_mark_eV": -6.6, "upper_mark_eV": -1.6}, "F 2p": {"electrons_per_atom": 5.7, "centre_eV": -2.49, "lower_mark_eV": -4.4, "upper_mark_eV": -1.3}}, "shares_within_0.3_eV_of_the_valence_band_top_percent": {"F 2p": 50, "Cu 3d": 39, "Fe 3d": 10, "the rest": 2}, "shares_within_0.3_eV_of_the_conduction_band_bottom_percent": {"Fe 3d": 82, "Cu 3d": 8, "F 2p": 8, "the rest": 1}, "shares_of_the_highest_filled_state_percent": {"F 2p": 50, "Cu 3d": 38, "Fe 3d": 10, "the rest": 1}, "shares_of_the_lowest_empty_state_percent": {"Cu 3d": 77, "F 2p": 16, "Ba 5d": 1, "Fe 3d": 1, "the rest": 5}, "other_spins_edge_below_the_valence_band_top_eV": 0.53, "other_spins_edge_above_the_conduction_band_bottom_eV": 0.25, "top_and_bottom_have_opposite_spins": false}, "structure": {"cell": {"a": 17.011, "b": 11.371, "c": 7.683, "beta": 101.61}, "sites": [["Ba", "2a", 0, 0, 0], ["Ba", "4i", 0.2641, 0, 0.1308], ["Ba", "8j", 0.1406, 0.2994, 0.3001], ["Cu", "2d", 0, 0.5, 0.5], ["Fe", "4i", 0.1743, 0, 0.5414], ["Fe", "8j", 0.1097, 0.2438, 0.8004], ["F", "4i", 0.1131, 0, 0.303], ["F", "4i", 0.2542, 0, 0.7611], ["F", "4i", 0.441, 0, 0.6788], ["F", "8j", -0.0002, 0.2052, 0.2016], ["F", "8j", 0.0848, 0.3633, 0.6132], ["F", "8j", 0.1087, 0.1238, 0.6118], ["F", "8j", 0.1196, 0.3689, 0.9702], ["F", "8j", 0.1339, 0.1306, 0.9959], ["F", "8j", 0.2219, 0.2603, 0.8046], ["F", "8j", 0.2392, 0.1183, 0.4546]], "relaxed_in": "r²SCAN+U (U = 3 eV on Cu and 2.5 eV on Fe)", "starting_structure": "a measured one from the Crystallography Open Database"}, "ground_state": {"method": "r²SCAN+U", "program": "our DFT code", "energy_above_hull_meV_per_atom": 0, "magnetic_order": "ferrimagnetic", "kind_of_order_is_decided_in_this_method": false}, "notes_on_the_results": {"notes": ["The highest energy at which Ba 5p holds most of the states is −9.23 eV, and the next band begins 2.35 eV above that.", "The remaining notes are on the crystal's structure and ground state.", "The magnetic order is undecided, since the lowest states are too close to rank with confidence.", "The electrons with a U may settle in several states, and this is the lowest that a search found in this cell."]}, "run_times": {"this_property": ["Our DFT code, r²SCAN+U single point with density of states, 2 runs (48 atoms, 36 k-points, 288-point k-mesh for the density of states, spin-polarised): 6.2 to 7.4 min each on 16 vCPUs (AMD EPYC).", "Of these, the runs added for the analysis of the shells (methods run: r²SCAN+U) used 2.0 vCPU-hours.", "Of these, the runs added for the analysis of the band edges (methods run: r²SCAN+U) used 99 vCPU-minutes.", "A calculation may also rest on runs that weren't added for it."]}}